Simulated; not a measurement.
{"property": "binding of a point defect to a dislocation", "host": "Ge", "host_structure": "diamond-cubic", "dislocation": "perfect screw dislocation", "burgers_vector": "1/2⟨110⟩, 4.02 Å long", "line": "⟨110⟩", "form": "glide set, reconstructed with a double period, which in r²SCAN lies 0.06 eV/Å above the lowest form found", "defect": "Se in place of Ge", "series": ["Substitutes for Ge, and its vacancy, at the perfect screw dislocation (glide set) in Ge, by defect", "Se in place of Ge at the dislocations of Ge, by dislocation", "Substitutional Se at the perfect screw dislocation (glide set) in diamond-cubic elements, by host"], "definition": "The defect's energy in the perfect crystal less that at its best place found at the core, each over the same cell without it, so that a positive value means attraction. The defect is defined by the atoms added and removed, and may take any shape. The main value has the Fermi level 48% of the way up each method's own gap, which is about as near to the middle as the clean cores stay neutral in HSE06, and on each side the charge that HSE06 makes stable there, among those found. The cores' own bands keep their filling.", "cell": "A periodic cell of 576 atoms, 16.1 Å long along the line, has two straight dislocations of opposite sign. Each lies 20 Å from the nearest other, and the cell was strained to cancel its mean stress, except along the line. They were begun undissociated, and the cell is too small for widely split partials. One dislocation takes the defect.", "method": "Plane-wave PAW DFT in our DFT code, at 0 K, with no vibrations or spin–orbit coupling. Every run has a cutoff of 330 eV (the middle of its fade, and below the program's default for many elements), with our DFT code's larger frozen core for Ge, and Gaussian smearing of 0.01 eV. r²SCAN relaxed the structures, at its own lattice. The values in HSE06 and a dielectric-dependent r²SCAN hybrid (5.6% exact exchange, which is 1/ε∞ in r²SCAN) are single points on those. Each supercell's energy follows our DFT code's search for lower electronic states, magnetic ones included. The reference is a perfect supercell of 576 atoms with the same length along the line. Forces are under 0.02 eV/Å, at the k-point (¼, ¼, ¼). Charged cells have Kumagai and Oba's correction, with r²SCAN's static permittivity (a mean of 17.7), and the two cells are aligned by the potential at the atoms farthest from the cores. A charge counts only where our own test finds its carriers bound to the defect, and not spread through the cell or along a core. A carrier that only a hybrid's own relaxation would trap is missed.", "search": "At the core the learned potential PET-MAD made 63 relaxations, from unlike sites and from random leaps. At each charge of the main search another learned potential relaxed 42 starts. DFT relaxed 23 structures: the lowest of those and some sites picked for their strain or bonding, and at other charges its own lowest and some with a bond opened. The perfect crystal was searched likewise, with 8 in DFT.", "known_errors": "This kind of calculation missed its small check against measurements. In Si, r²SCAN binds neutral O 44% and neutral B 90% more strongly than measured, and neutral Au 53% more weakly, though measurements average over sites. A weaker check of sites, mostly against images of nitride alloys, passed with 9 of 10: in eight cases in GaN, AlN and diamond (four from one experiment) r²SCAN puts the solute on the observed side of the core, as its size alone would, and in GaN it picks the dislocation that gathers more Al, but not the one that gathers more Mg. Binding energies in other hosts, and the charge levels, are unchecked. In 15 repeats, a cell with 1.8 times the atoms changed r²SCAN's binding by 0.025 eV (3%) on average, and by up to 0.08 eV (20%) for a charged dopant in GaAs. In 5, a longer line changed it by 0.016 eV (1%) on average. In 29 random cases, two searches from different seeds, one twice as wide and neither with exchanges of atoms, gave main values within 0.05 eV in 25. For a vacancy and an interstitial in SiC they differed by 0.6 and 0.7 eV (19 and 66%). In 6 cases the energy at some charge differed by over 0.1 eV, so the other charges and the levels are less sure. On 67 bindings in 14 semiconductors, r²SCAN in VASP differed by 0.024 eV (2%) on average, and at most by 0.18 eV (43%), for Cu in InP. That leaves out five in which VASP ended in another spin state, and those in which it gave no value. In 58 tests of r²SCAN, PBEsol and RPBE on small cells, these settings gave forces within 0.5% of those at 600 eV with the default cores.", "doubts": ["Some of these results are doubtful; see the notes after them."], "charge": {"at_the_core": 0, "in_the_perfect_crystal": 1}, "binding_energy_eV": {"r²SCAN": 1.32, "HSE06": 1.37, "dielectric-dependent r²SCAN hybrid": 1.33}, "agreement": "All find attraction. They span 0.05 eV, or 4% of their mean size.", "by_charge": {"+2": {"r²SCAN at the core": "4 Ge at 2.47–2.89 Å, 0.0 μB, but not stable while the clean core is neutral, so the core itself may hold these carriers", "r²SCAN in the perfect crystal": "4 Ge at 2.61 Å, 0.0 μB"}, "+1": {"r²SCAN at the core": "3 Ge at 2.46–2.53 Å, 1.0 μB, and metastable, as freeing carriers to a band gains 0.13 eV", "r²SCAN in the perfect crystal": "4 Ge at 2.62–2.63 Å, 1.0 μB"}, "0": {"r²SCAN at the core": "3 Ge at 2.44–2.85 Å, 0.0 μB", "r²SCAN in the perfect crystal": "4 Ge at 2.62–2.63 Å, 0.0 μB", "binding_eV": {"r²SCAN": 1.52, "HSE06": 1.63}}, "−1": {"r²SCAN at the core": "3 Ge at 2.43–2.83 Å, 1.0 μB, but not stable while the clean core is neutral, so the core itself may hold these carriers", "r²SCAN in the perfect crystal": "not calculated"}, "−2": {"r²SCAN at the core": "leaves electrons in a band", "r²SCAN in the perfect crystal": "leaves electrons in a band"}}, "charge_levels": {"about": "Transitions between the charges that count, in eV above the perfect crystal's valence edge, so with no shallow, hydrogen-like ones. HSE06 has only the charges that r²SCAN makes stable in or near its gap, at the core or in the crystal. The core's are given only within the window in which the clean core stays neutral, as judged by the clean array's bands and by opening a bond to trap two carriers.", "r²SCAN": {"crystal's_gap": 0.34, "in_the_perfect_crystal": {"+2/+1": 0.1}, "window": [0.05, 0.15], "at_the_core": "none found", "binding_eV_with_the_Fermi_level_at_the_window's_ends": [1.16, 1.31]}, "HSE06": {"crystal's_gap": 0.77, "in_the_perfect_crystal": {"+2/+1": 0.35, "+1/0": 0.64}, "window": [0.17, 0.42], "at_the_core": "none found", "binding_eV_with_the_Fermi_level_at_the_window's_ends": [0.99, 1.42]}}, "by_place": {"about": "r²SCAN's binding at each unlike place that it relaxed, with the charge 0 there and in the perfect crystal. It leaves out 1 where the defect didn't hold that charge or the other dislocation changed, which may be lower.", "columns": ["x from the core's middle (Å)", "y", "the clean site's volume (% over the crystal's)", "nearest atoms", "binding (eV)"], "rows": [[0.0, -0.8, 5.5, "3 Ge at 2.44–2.85 Å", 1.52], [3.1, 2.6, 2.8, "4 Ge at 2.47–3.07 Å", 1.45], [-0.8, 0.7, 5.3, "3 Ge at 2.44–2.52 Å", 1.43], [0.9, -0.5, 5.5, "3 Ge at 2.44–2.53 Å", 1.42], [1.0, -2.6, 5.5, "3 Ge at 2.40–2.91 Å", 1.26], [-4.3, 0.8, -3.3, "4 Ge at 2.48–2.78 Å", 0.97], [1.3, 4.0, 2.8, "4 Ge at 2.44–2.98 Å", 0.95]]}, "structures_in_r²SCAN": {"about": "Of the main states. Atoms are given in Å from the guest, with z along the line, and at the core y normal to {111}. The crystal's nearest neighbours are 2.46 Å apart. A Löwdin charge depends on its basis, and suits only a comparison of the two places.", "clean_core": {"period_ang": 8.03, "in_8.03_ang_of_line": {"rings_of_3_4_5_or_7_atoms": {"5": 4, "7": 8}, "atoms_without_their_four_usual_neighbours": {}}, "shortest_and_longest_bonds_ang": {"Ge–Ge": [2.4, 2.64]}, "least_and_greatest_bond_angle_deg": [92, 126]}, "at_the_core": {"ang_from_the_core's_middle": 0.8, "clean_site's_Voronoi_volume_percent_over_the_crystal's": 5.5, "clean_site's_neighbours": {"Ge": 4}, "electron's_potential_energy_at_the_clean_site_over_the_far_atoms'_eV": -0.01, "nearest_atoms": "3 Ge at 2.44–2.85 Å", "ang_off_its_site": 1.25, "host_atoms_that_moved_over_0.3_bonds": 0, "Lowdin_charge_e": -0.15, "moment_added_to_the_cell_muB": 0.0, "atoms": ["Se 0.00 0.00 0.00", "Ge 0.93 0.10 -2.25", "Ge 0.59 -2.20 0.96", "Ge -0.29 1.33 2.50", "Ge -2.68 0.43 2.04", "Ge -1.73 -2.96 0.61", "Ge 2.53 1.16 2.22", "Ge -2.88 0.44 -2.17", "Ge -0.82 1.38 -3.29", "Ge 0.74 -2.25 -2.88", "Ge 1.91 -3.10 -0.84", "Ge -2.84 -2.01 -1.52", "Ge 3.08 1.17 -1.97", "Ge -0.59 3.62 1.39", "Ge 3.96 0.31 0.12", "Ge -3.90 1.24 -0.07", "Ge -2.78 -2.02 2.56"]}, "in_the_perfect_crystal": {"nearest_atoms": "4 Ge at 2.62–2.63 Å", "ang_off_its_site": 0.0, "host_atoms_that_moved_over_0.3_bonds": 0, "Lowdin_charge_e": 0.03, "moment_added_to_the_cell_muB": 1.0, "guest's_Hirshfeld_moment_muB": 0.04, "charge_correction_eV": 0.05, "atoms": ["Se 0.00 0.00 0.00", "Ge 0.00 2.62 0.00", "Ge 1.24 -0.87 -2.14", "Ge -2.48 -0.87 0.00", "Ge 1.24 -0.88 2.14", "Ge -0.02 0.01 -4.04", "Ge 1.16 -3.32 -2.00", "Ge 3.52 0.01 -2.00", "Ge -0.02 0.01 4.05", "Ge -1.18 3.29 2.04", "Ge -1.18 3.29 -2.04", "Ge -2.32 -3.32 0.00", "Ge 2.36 3.29 0.00", "Ge -3.50 0.01 2.04", "Ge 1.16 -3.32 2.01", "Ge -3.50 0.01 -2.04", "Ge 3.52 0.01 2.01"]}}, "notes_on_the_results": {"doubts": ["With the guest replaced by Ge again, the dislocation relaxed up to 0.40 eV below the clean cell in r²SCAN. In every method such a fall is taken off the binding of each state whose core has changed in that way, which the main one's hasn't. A state that is only about halfway there is unsure by the whole fall, and a level includes any difference between its two charges' falls.", "In r²SCAN the clean cell would itself take up charge at that Fermi level, so the neutral line isn't the true reference there.", "Our DFT code warned of gap_may_close in HSE06 and the dielectric-dependent r²SCAN hybrid."]}, "run_times": ["r²SCAN relaxation of the host alone in the dipole's cell, with a search for lower electronic states, in our DFT code (576 atoms): 391 s on 32 vCPUs (AMD EPYC).", "a search of a defect's sites and shapes, with the learned potential PET-MAD, 2 runs (576 atoms): 180 to 192 s each on 16 vCPUs (AMD EPYC, Intel Xeon).", "r²SCAN relaxation of the defect in the dipole's cell, with a search for lower electronic states, in our DFT code, 23 runs (576 atoms): 32 to 66 s each on one H100.", "relaxations with a learned potential, and not DFT, 9 runs (576 atoms): 2 to 9 s each on one shared H100.", "r²SCAN relaxation of the host after the guest has left, in the dipole's cell, with a search for lower electronic states, in our DFT code, 2 runs (576 atoms): 28 s each on one H100.", "HSE06 single point of the defect in the dipole's cell, with a search for lower electronic states, in our DFT code, 4 runs (576 atoms): 57 to 59 s each on one H100.", "HSE06 single point of the host alone in the dipole's cell, with a search for lower electronic states, in our DFT code (576 atoms): 47 s on one H200.", "r²SCAN relaxation of carriers that the clean core traps, in the dipole's cell, with a search for lower electronic states, in our DFT code, 2 runs (576 atoms): 489 to 642 s each on 32 vCPUs (AMD EPYC).", "dielectric-dependent r²SCAN hybrid single point of the defect in the dipole's cell, with a search for lower electronic states, in our DFT code (576 atoms): 70 s on one H100.", "dielectric-dependent r²SCAN hybrid single point of the host alone in the dipole's cell, with a search for lower electronic states, in our DFT code (576 atoms): 63 s on one H100.", "r²SCAN relaxation of the host alone in the perfect supercell, with a search for lower electronic states, in our DFT code (576 atoms): 359 s on 32 vCPUs (AMD EPYC).", "r²SCAN relaxation of the defect in the perfect supercell, with a search for lower electronic states, in our DFT code, 8 runs (576 atoms): 31 to 67 s each on one H100.", "HSE06 single point of the defect in the perfect supercell, with a search for lower electronic states, in our DFT code, 3 runs (576 atoms): 56 to 58 s each on one H100.", "HSE06 single point of the host alone in the perfect supercell, with a search for lower electronic states, in our DFT code (576 atoms): 46 s on one H200.", "dielectric-dependent r²SCAN hybrid single point of the defect in the perfect supercell, with a search for lower electronic states, in our DFT code (576 atoms): 70 s on one H100.", "dielectric-dependent r²SCAN hybrid single point of the host alone in the perfect supercell, with a search for lower electronic states, in our DFT code (576 atoms): 62 s on one H200.", "HSE06 single point of the host after the guest has left, in the dipole's cell, with a search for lower electronic states, in our DFT code (576 atoms): 48 s on one H100."]}